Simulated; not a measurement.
{"formula": "Bi14Mo5O36", "space_group": "C2", "property": "point defect", "of": {"defect": "N on O's site", "site": ["O", "4c", 0.195, 0.7467, 0.9577]}, "method": {"name": "HSE06 supercell at one k-point, with the atoms held where r²SCAN left them after a search in PBEsol, and corrected for its size", "program": "VASP 6.6.1, with our DFT code for the band gap and the permittivities, and pydefect 0.10.1 for the correction", "known_error": "Only two deep acceptors' levels were checked, which were 0.06 and 0.13 eV deeper than measured."}, "notes": ["Charges from +3 to −1 were calculated, in a supercell of 110 atoms whose images lie 10.4 Å apart. There, at one mean-value k-point, away from Γ, VASP relaxed 16 defect structures with PBEsol, and then, with r²SCAN, the best at each charge that the defect held. A relaxation stops, often at its first step in the second functional, once it is predicted to gain under 4 meV more in the first or 8 meV in the second, and that gain is counted. One that runs out of steps may have up to 50 meV left. The size correction (after Kumagai and Oba) uses a static permittivity of 28 to 43 by axis. Of three sites it is on the one that is lowest at a charge of −1, by 0.24 and 0.35 eV in PBEsol. Its other charges were started only there, and on another site its levels may differ. Of the 19 sites that O has, only three were calculated.", "Only the nearest neighbours are listed, so longer bonds may be left out.", "In such a compound of Bi and Mo, HSE06's gap may be too wide as well as too narrow, and the levels' depths err with it."], "caution": "Some of these results are doubtful; see the notes after them.", "structure": {"cell": {"a": 34.482, "b": 5.665, "c": 8.664, "beta": 99.48}, "sites": [["Bi", "4c", 0.0263, 0, 0.327], ["Bi", "4c", 0.0518, 0.5, 0.6067], ["Bi", "4c", 0.1049, 0.4772, 0.2676], ["Bi", "4c", 0.1301, 0.9735, 0.557], ["Bi", "4c", 0.1805, 0.0077, 0.2252], ["Bi", "4c", 0.2101, 0.5616, 0.5322], ["Bi", "4c", 0.2414, 0.0032, 0.8111], ["Mo", "2a", 0, 0.4906, 0], ["Mo", "4c", 0.0813, 0.9862, 0.94], ["Mo", "4c", 0.1611, 0.5157, 0.9007], ["O", "2b", 0, 0.2136, 0.5], ["O", "2b", 0, 0.7106, 0.5], ["O", "4c", 0.0137, 0.3199, 0.8451], ["O", "4c", 0.0393, 0.6707, 0.0896], ["O", "4c", 0.0451, 0.8552, 0.7942], ["O", "4c", 0.0683, 0.1389, 0.1049], ["O", "4c", 0.0733, 0.2666, 0.4287], ["O", "4c", 0.0764, 0.7555, 0.4466], ["O", "4c", 0.1052, 0.1895, 0.8351], ["O", "4c", 0.1181, 0.7768, 0.0165], ["O", "4c", 0.1282, 0.6139, 0.7291], ["O", "4c", 0.1497, 0.2128, 0.3777], ["O", "4c", 0.1525, 0.7272, 0.3924], ["O", "4c", 0.1559, 0.3711, 0.0839], ["O", "4c", 0.1918, 0.3157, 0.819], ["O", "4c", 0.195, 0.7467, 0.9577], ["O", "4c", 0.198, 0.9095, 0.6251], ["O", "4c", 0.2317, 0.7313, 0.3422], ["O", "4c", 0.2329, 0.2142, 0.3064]], "relaxed_in": "r²SCAN", "starting_structure": "a calculated one from the Materials Project"}, "values": {"host_band_gap_eV": 3.64, "stable_charges": null, "transition_levels": [{"charges": "+3/+2", "above_valence_band_eV": null, "below_conduction_band_eV": null}, {"charges": "+2/-1", "above_valence_band_eV": null, "below_conduction_band_eV": null}]}, "ground_state": {"method": "r²SCAN", "program": "our DFT code", "energy_above_hull_meV_per_atom": 1, "magnetic_order": "none"}, "notes_on_the_results": {"notes": ["VASP then ran HSE06 on four of the defect's structures and on the perfect cell, with the atoms held. Those are the states that were stable in r²SCAN or might become so, and the hybrid hasn't tested any other charge. The valence-band top is the perfect cell's highest level, moved by r²SCAN's step from its k-point to the true top, and the gap of 3.6 eV is HSE06's by our DFT code. These values leave out spin–orbit coupling, which narrows the ground state's gap by 0.10 eV.", "The study in r²SCAN has these doubts. The closed shell at a charge of +1 came out unstable beside a stable open one, from whose structure it wasn't started. So a lower form or spin of it may have been missed, and its energy and levels aren't settled. A charge of 0 may be stable too, since there is only a bound on its energy. The hybrid ran only on its structures, so a level beside a charge of +1 isn't settled here either.", "As the Fermi level rises through the gap, the defect's charge seems to go from +3 to +2, then −1. (+3/+2) isn't settled, and came out 0.86 eV above the valence-band top and 2.77 eV below the conduction-band bottom. (+2/−1) isn't settled: at a charge of 0, the search for a trapped hole found only one that has at most a quarter of its orbital on any one atom, and whose depth this method can't give. Such a carrier can still be a small polaron that one atom shares with its neighbours. By r²SCAN or r²SCAN+rVV10, with the self-interaction taken out, most that we examined had over two thirds of their orbital on seven atoms. Whatever that state's energy, the charges +1 and −1 cross 1.15 eV above the valence-band top and 2.49 eV below the conduction-band bottom, so the acceptor level is at least that deep. The charge of +2 may not be stable at all, since the state at a charge of 0 may lie lower.", "Counting from the valence-band top, the study from r²SCAN's energies, in the same gap, has (+3/+2) at 0.99 eV; (+2/−1) unsettled at 1.22 eV. Not all of that study's levels are settled.", "At a charge of −1, it has 1 Mo at 1.74 Å, where O had 1 Mo at 1.77 Å. At a charge of +2, with one unpaired electron and 78% of the atoms' spin on one N and one O, it has 1 O at 1.34 Å, where O had 1 Mo at 1.77 Å (of which 1 Mo is now 1.99 Å away), and lies 1.1 Å off the site. At a charge of +3, it has 1 O at 1.27 Å, where O had 1 Mo at 1.77 Å (of which 1 Mo is now 2.10 Å away), and lies 1.3 Å off the site, and one Mo atom has moved 0.8 Å away from the defect's site.", "At a charge of +3, HSE06 leaves a force of 1.4 eV/Å, net of any in the perfect cell, on an atom, so that state might gain up to some tenths of an eV by relaxing.", "These further numbers aren't settled. By HSE06's own states, at +3, +2, +1 and −1, (+2/−1) lies 1.32 eV above the valence-band top.", "The remaining notes are on the crystal's structure and ground state.", "Without spin–orbit coupling, a wide gap in r²SCAN of an oxide of Bi is typically within about 10% of the measured edge of absorption."]}, "run_times": {"this_property": ["Our DFT code, r²SCAN single point (55 atoms, 60 k-points): 52 s on 16 vCPUs (AMD EPYC).", "Our DFT code, HSE06 single point with band energies (55 atoms, 15 k-points, bands at 6 k-points): 11 min on 32 vCPUs (AMD EPYC).", "Our DFT code, r²SCAN single point with band energies (55 atoms, 25 k-points, bands at 4 k-points): 28 s on 16 vCPUs (AMD EPYC).", "Our DFT code, r²SCAN DFPT Γ-point phonons, permittivity and Born charges with their ground state (55 atoms, 25 k-points, further k-points of its own for the field's response): 16 min on 16 vCPUs (AMD EPYC).", "pydefect, finite-size charge corrections, 30 runs: 2 to 7 s each on 4 vCPUs, summing to 95 s.", "Its runs, timed or not, include those on the perfect crystal, and the semilocal search for the defect's structures."]}}